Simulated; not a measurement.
{"formula": "BaBiVO5", "space_group": "P-1", "property": "Seebeck coefficient against doping and temperature", "of": {"carriers": "electrons"}, "method": {"name": "Boltzmann equation at a constant relaxation time, on r²SCAN's bands with spin–orbit coupling", "program": "The DFT code and BoltzTraP2 26.3.1", "known_error": "In our only tests with gaps over 1 eV in r²SCAN, on three oxides and TiCoSb, whose gaps reach 2.2 eV, it fell short of all 14 measured coefficients, typically by a third."}, "notes": ["BoltzTraP2 interpolated the bands from 287 k-points that symmetry leaves distinct, and misses further points near the edges by about 1 meV.", "Each mass is that of one parabolic band with as many electrons and the same conductivity or Seebeck coefficient.", "The values without an axis are for grains of all orientations side by side. In so low a symmetry the axes are the conductivity's principal ones, which are found anew at each doping and temperature.", "While one sign of carrier conducts, the coefficient depends on how the relaxation time changes with energy, and not on its length. The second set of values has scattering in proportion to the density of states, which in doped crystals missed measurements by more, nearly always falling short, and sometimes had the wrong sign.", "The highest power factor is sought among the dopings of 10¹⁷ to 10²¹ per cm³ that give the coefficient the carriers' own sign, and leave the Fermi level within 0.5 eV of the gap.", "Doping only moves the Fermi level in the static crystal's bands, which is crude at 10²¹ per cm³. Phonon drag and polarons are left out, and whether the crystal can be so doped or so heated isn't calculated.", "The remaining notes are on the crystal's structure and ground state.", "With spin–orbit coupling a gap in r²SCAN is usually too narrow, so it needn't be nearer the real one than the gap without."], "structure": {"cell": {"a": 6.182, "b": 7.26, "c": 7.247, "alpha": 106.83, "beta": 101.57, "gamma": 109.85}, "sites": [["Ba", "2i", 0.1899, 0.3349, 0.1258], ["Bi", "2i", 0.3939, 0.9572, 0.7473], ["V", "2i", 0.1756, 0.3571, 0.652], ["O", "2i", 0.0369, 0.1827, 0.4018], ["O", "2i", 0.0339, 0.6413, 0.2328], ["O", "2i", 0.2737, 0.9685, 0.9989], ["O", "2i", 0.3432, 0.6066, 0.6607], ["O", "2i", 0.3814, 0.2949, 0.7927]], "relaxed_in": "r²SCAN", "starting_structure": "a guess, made by putting other elements into another crystal's structure, and relaxing or resizing it with learned potentials"}, "values": {"net_doping_per_cm3": [1e+18, 1e+19, 1e+20, 1e+21], "seebeck_coefficient_microvolt_per_K": {"300 K": [-679, -481, -286, -111], "600 K": [-746, -548, -350, -152], "900 K": [-770, -572, -373, -172]}, "seebeck_coefficient_with_scattering_by_density_of_states_microvolt_per_K": {"300 K": [-616, -418, -226, -74], "600 K": [-713, -514, -318, -136], "900 K": [-756, -558, -360, -167]}, "seebeck_coefficient_by_axis_microvolt_per_K": {"best conducting": {"300 K": [-678, -480, -287, -125], "600 K": [-758, -560, -362, -164], "900 K": [-778, -580, -381, -178]}, "second": {"300 K": [-685, -487, -290, -105], "600 K": [-740, -542, -344, -146], "900 K": [-767, -568, -370, -169]}, "third": {"300 K": [-670, -472, -276, -89], "600 K": [-726, -528, -329, -130], "900 K": [-753, -555, -356, -156]}}, "conductivity_over_relaxation_time_1e18_per_ohm_m_s": {"300 K": [0.009, 0.09, 0.88, 7.3], "600 K": [0.0066, 0.066, 0.65, 5.7], "900 K": [0.0051, 0.051, 0.5, 4.5]}, "conductivity_over_relaxation_time_by_axis_1e18_per_ohm_m_s": {"best conducting": {"300 K": [0.012, 0.12, 1.2, 10], "600 K": [0.0092, 0.092, 0.91, 8.4], "900 K": [0.0075, 0.075, 0.74, 6.8]}, "second": {"300 K": [0.0099, 0.099, 0.97, 8.0], "600 K": [0.0071, 0.071, 0.7, 6.0], "900 K": [0.0054, 0.054, 0.53, 4.7]}, "third": {"300 K": [0.0053, 0.052, 0.51, 3.9], "600 K": [0.0034, 0.034, 0.33, 2.7], "900 K": [0.0024, 0.024, 0.23, 2.0]}}, "fermi_level_above_the_conduction_band_bottom_eV": {"300 K": [-0.14, -0.08, -0.02, 0.06], "600 K": [-0.35, -0.23, -0.1, 0.03], "900 K": [-0.56, -0.38, -0.2, -0.01]}, "conductivity_mass_in_electron_masses": {"300 K": [3.1, 3.1, 3.2, 3.9], "600 K": [4.3, 4.3, 4.3, 4.9], "900 K": [5.5, 5.5, 5.6, 6.2]}, "seebeck_mass_in_electron_masses": {"300 K": [4.2, 4.2, 4.2, 4.1], "600 K": [3.5, 3.5, 3.5, 3.1], "900 K": [2.8, 2.8, 2.8, 2.5]}, "highest_power_factor_over_relaxation_time_1e10_W_per_m_K2_s": {"300 K": 10, "600 K": 14, "900 K": 14}, "doping_at_that_power_factor_per_cm3": {"300 K": 5e+20, "600 K": 7e+20, "900 K": 8e+20}, "seebeck_coefficient_at_that_power_factor_microvolt_per_K": {"300 K": -162, "600 K": -189, "900 K": -196}, "gap_of_these_bands_eV": 3.18}, "ground_state": {"method": "r²SCAN", "program": "dft", "energy_above_hull_meV_per_atom": 0, "magnetic_order": "none"}, "notes_on_the_results": {"notes": ["The bands have a gap of 3.18 eV, against a gap of 3.29 eV without spin–orbit coupling.", "Within 0.3 eV of their bottom, the conduction bands have minima at a point near k = (−0.32, 0.25, 0.17) (2 valleys) and at the zone-boundary point k = (0, 0.5, 0) (one valley, 0.24 eV higher). Here k is in the reciprocal axes of the conventional cell. Valleys with a barrier of under 15 meV between them count as one.", "The remaining notes are on the crystal's structure and ground state.", "Without spin–orbit coupling, a wide gap in r²SCAN of an oxide of Bi is typically within about 10% of the measured edge of absorption."]}, "run_times": {"this_property": ["r²SCAN+SOC single point with band energies, 2 runs (16 atoms, 36 k-points): 40 s (bands at 76 k-points) and 92 s (bands at 251 k-points) on 16 vCPUs (AMD EPYC).", "BoltzTraP2, band interpolation and Boltzmann transport (16 atoms, 14 bands, 287 irreducible k-points): 5 s on 4 vCPUs (AMD EPYC).", "BoltzTraP2, band interpolation and search for valleys (16 atoms, 14 bands, 287 irreducible k-points): 2 s on 4 vCPUs (AMD EPYC).", "Together these used 36 vCPU-minutes."]}}